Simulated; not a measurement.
{"formula": "Rb2CeAg2Te4", "space_group": "C2/m", "property": "magnetic ground state among collinear orders", "method": {"name": "r²SCAN+rVV10", "program": "dft", "known_error": "On compounds of Ce, Yb and the actinides in our tests, it told rightly whether a magnet has a net moment or is an antiferromagnet in 29 of 41, and gave moments to 30 of 43 that have no magnetic order. Its competing phases and elements may have used any of our builds. Put on one zero, their energies agreed within 0.13 meV per atom in nine of ten, but about one magnetic run in fifty ended in another state."}, "notes": ["The values leave out spin–orbit coupling.", "r²SCAN leaves the 4f electron of trivalent Ce at the Fermi level, which can make an insulator a metal. A partly filled 4f shell has several states in r²SCAN, and a calculation can end in one that is up to 0.1 eV per atom above the lowest.", "The ground state's two gaps alone don't show whether spin–orbit coupling has inverted the bands.", "r²SCAN+rVV10 puts Cu's and Ag's filled d levels too high, so such a compound's gap is typically 0.6 to 1.1 eV too narrow, and can close."], "caution": "Some of these results are doubtful; see the notes after them.", "structure": {"cell": {"a": 16.332, "b": 4.52, "c": 8.595, "beta": 109.48}, "sites": [["Rb", "4i", 0.1341, 0, 0.5713], ["Ag", "4i", 0.317, 0, 0.0128], ["Ce", "2a", 0, 0, 0], ["Te", "4i", 0.1965, 0, 0.1944], ["Te", "4i", 0.487, 0, 0.2401]], "relaxed_in": "r²SCAN+rVV10", "starting_structure": "a calculated one from the Alexandria database"}, "values": {"magnetic_order": "none", "kind_of_order_is_decided_in_this_method": true, "net_moment_μB_per_formula_unit": 0.0}, "ground_state": {"method": "r²SCAN+rVV10", "program": "dft", "energy_above_hull_meV_per_atom": 0}, "notes_on_the_results": {"notes": ["No lower state came from starting with parallel or opposed spins.", "Its Ce comes out tetravalent, with no moment, which is doubtful in a compound without N, O, F or Cl: in our tests Ce was trivalent in all 30 such compounds that had a gap and a measured structure, though most of their formulas ask for that. So the real crystal, if it exists, may have moments on Ce, and then a narrower gap or none, whatever the method's usual error."]}}